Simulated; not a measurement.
{"formula": "Mg2Pd4GaSn", "space_group": "R-3m", "property": "orbital make-up of the electronic states", "method": {"name": "r²SCAN, with Löwdin's projections of the states", "program": "our DFT code", "known_error": "In our tests on 61 crystals, our DFT code and VASP agreed within 0.05 eV on a centre and 1 point on a share nine times in ten, but another choice of orbitals often changes a share by 10 to 60% of itself, and typically moves a centre by 0.1 eV, or by 0.3 for an early metal's d and 0.7 for a metal's p."}, "notes": ["Our DFT code projects the states on free atoms' orbitals, made orthogonal by Löwdin's method, and our own script averages over energy, so counts and shares are approximate.", "A shell's centre is the mean energy of the middle 80% of its filled states, over all its element's atoms, and its marks are the means around their 10% and 90% points. Its count includes its share of the bonds, so a formally empty shell has one too.", "Energies are from the Fermi level, and states are counted down to −12 eV, or −17 for Ga 4s, Ga 4p, Sn 5s and Sn 5p. A shell may have gaps between its marks, so its centre is a mean and needn't be a level. Weight in a distant band can pull a mark far out, and the centre too.", "Densities of states are of both spins, and are converged to about 5%, except beside narrow peaks and in dips. Those at the Fermi level are averaged over about 0.1 eV, so beside a steep edge they take in its tail.", "The rest of the states lies in shells that aren't named, such as most elements' outer s, or in no orbital, as between the atoms. Most metals' empty p shells aren't projected on, so their neighbours' counts and shares take in part of that weight.", "These states are calculated without spin–orbit coupling, which would split Sn 5p."], "values": {"filled_shells": {"Pd 4d": {"electrons_per_atom": 9.5, "centre_eV": -3.44, "lower_mark_eV": -4.9, "upper_mark_eV": -2.0}, "Ga 4s": {"electrons_per_atom": 1.3, "centre_eV": -7.22, "lower_mark_eV": -8.6, "upper_mark_eV": -2.1}, "Ga 4p": {"electrons_per_atom": 2.6, "centre_eV": -3.55, "lower_mark_eV": -5.9, "upper_mark_eV": -0.5}, "Sn 5s": {"electrons_per_atom": 1.4, "centre_eV": -8.29, "lower_mark_eV": -9.8, "upper_mark_eV": -2.4}, "Sn 5p": {"electrons_per_atom": 3.2, "centre_eV": -3.66, "lower_mark_eV": -6.0, "upper_mark_eV": -0.5}}, "states_at_the_fermi_level_per_eV_per_atom": 0.29, "mean_states_per_eV_per_atom_in_ranges_from_the_fermi_level": {"−1.5 to 0 eV": 0.36, "−0.3 to 0 eV": 0.32, "0 to 0.3 eV": 0.29, "0 to 1.5 eV": 0.28}, "shares_at_the_fermi_level_percent": {"Pd 4d": 34, "Sn 5p": 21, "Ga 4p": 19, "Ga 4s": 3, "Sn 5s": 3, "the rest": 21}, "states_at_the_fermi_level_per_eV_per_atom_of_its_element": {"Pd 4d": 0.19, "Ga 4s": 0.069, "Ga 4p": 0.43, "Sn 5s": 0.065, "Sn 5p": 0.48}}, "structure": {"cell": {"a": 4.465, "c": 21.976}, "sites": [["Mg", "6c", 0, 0, 0.2502], ["Pd", "6c", 0, 0, 0.1188], ["Pd", "6c", 0, 0, 0.3713], ["Ga", "3a", 0, 0, 0], ["Sn", "3b", 0, 0, 0.5]], "relaxed_in": "r²SCAN", "starting_structure": "a calculated one from the Alexandria database"}, "ground_state": {"method": "r²SCAN", "program": "our DFT code", "energy_above_hull_meV_per_atom": 4, "magnetic_order": "none"}, "notes_on_the_results": {"notes": ["Within 1.5 eV of the Fermi level the density of states, per eV and atom and averaged over about 0.1 eV, is highest (0.61) at −0.85 eV. It stays above half of that from −1.03 to −0.12 eV. Within 1.5 eV of the Fermi level it is lowest (0.16) at −1.40 eV."]}, "run_times": {"this_property": ["Our DFT code, r²SCAN single point with density of states (8 atoms, 9×9×9 k-mesh, 17×17×17 k-mesh for the density of states): 28 s on 16 vCPUs (AMD EPYC)."]}}